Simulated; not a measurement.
{"formula": "Ba6Sc2Al4O15", "space_group": "P2/c", "property": "electric field gradients and quadrupole couplings", "method": {"name": "r²SCAN", "program": "dft", "known_error": "In our tests on 74 crystals, 83 quadrupole couplings of various elements lay typically 10% from the measured ones, and within 25% four times in five, though small ones can be far off."}, "notes": ["The gradients are for atoms at rest. Vzz is the tensor's principal value of largest size. A coupling is the size of eQVzz/h, for the isotope's tabulated quadrupole moment Q (Stone, IAEA, INDC(NDS)-0833, 2021). A site's number counts its element's sites in the structure's order.", "The remaining notes are on the crystal's structure and ground state.", "The gap in r²SCAN is typically 20 to 30% too narrow, by our tests."], "caution": "Some of these results are doubtful; see the notes after them.", "values": {"sites": {"Ba1": {"Vzz_1e21_V_per_m2": -18.7, "asymmetry": 0.9, "isotope": "137Ba", "quadrupole_coupling_size_MHz": 107, "highest_NQR_line_MHz": 60.2}, "Ba2": {"Vzz_1e21_V_per_m2": 14.5, "asymmetry": 0.82, "isotope": "137Ba", "quadrupole_coupling_size_MHz": 82.6, "highest_NQR_line_MHz": 45.7}, "Ba3": {"Vzz_1e21_V_per_m2": -4.47, "asymmetry": 0.58, "isotope": "137Ba", "quadrupole_coupling_size_MHz": 25.5, "highest_NQR_line_MHz": 13.5}, "Ba4": {"Vzz_1e21_V_per_m2": -8.05, "asymmetry": 0.27, "isotope": "137Ba", "quadrupole_coupling_size_MHz": 46.0, "highest_NQR_line_MHz": 23.3}, "Sc": {"Vzz_1e21_V_per_m2": 5.1, "asymmetry": 0.25, "isotope": "45Sc", "quadrupole_coupling_size_MHz": 27.1, "highest_NQR_line_MHz": 5.78}, "Al1": {"Vzz_1e21_V_per_m2": -2.61, "asymmetry": 0.29, "Vzz_axis": "at 15° to its shortest bond (to O)", "isotope": "27Al", "quadrupole_coupling_size_MHz": 9.26, "highest_NQR_line_MHz": 2.73}, "Al2": {"Vzz_1e21_V_per_m2": -2.08, "asymmetry": 0.49, "Vzz_axis": "at 21° to its shortest bond (to O)", "isotope": "27Al", "quadrupole_coupling_size_MHz": 7.36, "highest_NQR_line_MHz": 2.12}, "O1": {"Vzz_1e21_V_per_m2": 2.36, "asymmetry": 0.02, "isotope": "17O", "quadrupole_coupling_size_MHz": 1.46, "highest_NQR_line_MHz": 0.438}, "O2": {"Vzz_1e21_V_per_m2": 3.86, "asymmetry": 0.31, "isotope": "17O", "quadrupole_coupling_size_MHz": 2.39, "highest_NQR_line_MHz": 0.703}, "O3": {"Vzz_1e21_V_per_m2": 1.74, "asymmetry": 0.26, "isotope": "17O", "quadrupole_coupling_size_MHz": 1.08, "highest_NQR_line_MHz": 0.319}, "O4": {"Vzz_1e21_V_per_m2": 1.84, "asymmetry": 0.65, "isotope": "17O", "quadrupole_coupling_size_MHz": 1.14, "highest_NQR_line_MHz": 0.32}, "O5": {"Vzz_1e21_V_per_m2": 1.76, "asymmetry": 0.29, "isotope": "17O", "quadrupole_coupling_size_MHz": 1.09, "highest_NQR_line_MHz": 0.322}, "O6": {"Vzz_1e21_V_per_m2": 2.16, "asymmetry": 0.7, "isotope": "17O", "quadrupole_coupling_size_MHz": 1.34, "highest_NQR_line_MHz": 0.372}, "O7": {"Vzz_1e21_V_per_m2": 1.9, "asymmetry": 0.8, "isotope": "17O", "quadrupole_coupling_size_MHz": 1.18, "highest_NQR_line_MHz": 0.322}, "O8": {"Vzz_1e21_V_per_m2": 3.62, "asymmetry": 0.15, "isotope": "17O", "quadrupole_coupling_size_MHz": 2.24, "highest_NQR_line_MHz": 0.67}}}, "structure": {"cell": {"a": 7.756, "b": 5.769, "c": 18.067, "beta": 92.02}, "sites": [["Ba", "2e", 0, 0.2347, 0.25], ["Ba", "2f", 0.5, 0.1926, 0.25], ["Ba", "4g", 0.0276, 0.2475, 0.5884], ["Ba", "4g", 0.4987, 0.2533, 0.5806], ["Sc", "4g", 0.2515, 0.2496, 0.4114], ["Al", "4g", 0.2226, 0.2581, 0.7715], ["Al", "4g", 0.2492, 0.2485, 0.0535], ["O", "2e", 0, 0.7205, 0.25], ["O", "4g", 0.0563, 0.2597, 0.1037], ["O", "4g", 0.2366, 0.0038, 0.4965], ["O", "4g", 0.238, 0.4933, 0.9923], ["O", "4g", 0.2444, 0.023, 0.8347], ["O", "4g", 0.2658, 0.4843, 0.3213], ["O", "4g", 0.3174, 0.1839, 0.6902], ["O", "4g", 0.4674, 0.251, 0.0889]], "relaxed_in": "r²SCAN", "starting_structure": "a guess, made by putting other elements into another crystal's structure, and relaxing or resizing it with learned potentials"}, "ground_state": {"method": "r²SCAN", "program": "dft", "energy_above_hull_meV_per_atom": 0, "magnetic_order": "none"}, "notes_on_the_results": {"notes": ["By Löwdin's projections, Al1's p orbital along the axis of Vzz holds 0.46 electrons, and the two across it 0.44 each on average; Al2's p orbital along the axis of Vzz holds 0.46 electrons, and the two across it 0.44 each on average. These counts move charge from anions to cations, so they compare only between sites with like neighbours, and to about 0.03 electron. In our tests an imbalance of under 0.2 electron followed the gradient poorly.", "Where the asymmetry is near 1, Vzz's sign and axis say little."]}, "run_times": {"this_property": ["r²SCAN single point with electric field gradients (54 atoms, 48 k-points): 26 s on 16 vCPUs (AMD EPYC).", "r²SCAN single point (54 atoms, 48 k-points): 45 s on 16 vCPUs (AMD EPYC).", "Together these used 19 vCPU-minutes."]}}